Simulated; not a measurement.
{"formula": "Bi2Pt2O7", "space_group": "Fd-3m", "property": "effective masses", "method": {"name": "r²SCAN without spin–orbit coupling or phonons, as the bare bands' conductivity masses, averaged over each edge's carriers at 300 K", "program": "The DFT code and BoltzTraP2 26.3.1"}, "notes": ["The distance to the next band is the least at one k-point, among the states within 0.1 eV of the edge.", "Spin–orbit coupling on its heavy atoms can change the masses markedly.", "Spin–orbit coupling splits a degenerate valence top, and in our tests on nine cubic crystals made the holes' density-of-states mass 1.8 times lighter.", "The remaining notes are on the crystal's structure and ground state.", "The ground state's two gaps alone don't show whether spin–orbit coupling has inverted the bands.", "With spin–orbit coupling a gap in r²SCAN is usually too narrow, unless the bands are inverted, so it needn't be nearer the real one than the gap without."], "caution": "Some of these results are doubtful; see the notes after them.", "values": {"electron_mass_mₑ": 1.3, "electron_density_of_states_mass_mₑ": 4.3, "effective_density_of_conduction_states_at_300_K_per_cm3": 2.2e+20, "conduction_bottom_at": "X", "distance_to_the_next_conduction_band_eV": 0.0, "hole_mass_mₑ": 1.6, "hole_density_of_states_mass_mₑ": 3.5, "effective_density_of_valence_states_at_300_K_per_cm3": 1.7e+20, "valence_top_at": "Γ", "distance_to_the_next_valence_band_eV": 0.0}, "structure": {"origin_choice": 2, "cell": {"a": 10.423}, "sites": [["Bi", "16c", 0, 0, 0], ["Pt", "16d", 0.5, 0.5, 0.5], ["O", "8a", 0.125, 0.125, 0.125], ["O", "48f", 0.4183, 0.125, 0.125]], "relaxed_in": "r²SCAN", "starting_structure": "a calculated one from the Materials Project"}, "ground_state": {"method": "r²SCAN", "program": "dft", "energy_above_hull_meV_per_atom": 11, "magnetic_order": "none"}, "notes_on_the_results": {"notes": ["Three bands meet at the valence top.", "The gap of these bands, 1.03 eV, is well under HSE06's with spin–orbit coupling, 1.83, so their edges may be other states than the real ones, or have other shapes.", "The remaining notes are on the crystal's structure and ground state.", "In our tests on compounds of Rh, Ir, Pd, Pt or Au with oxygen or a halogen, so narrow a gap in r²SCAN was typically 45 to 65% narrower than HSE06's, which may itself be too wide."], "on_the_method": {"known_error": "These bands' gap is far from HSE06's, which our tests don't cover, and a light band's mass can then be off by a factor of two or more."}}, "run_times": {"this_property": ["r²SCAN single point with band energies, 2 runs (22 atoms, 3×3×3 k-mesh): 5 s (bands at 1 k-point) and 15 s (bands at 16 k-points) on 4 vCPUs.", "r²SCAN single point with band energies, 5 runs (22 atoms, 3×3×3 k-mesh): from 9 s (bands at 92 k-points) to 35 s (bands at 320 k-points) on 16 vCPUs (AMD EPYC), summing to 1.9 min.", "BoltzTraP2, band interpolation and Boltzmann transport (22 atoms, 7 bands, 472 irreducible k-points): 13 s on 4 vCPUs (AMD EPYC).", "Together these used 32 vCPU-minutes."]}}